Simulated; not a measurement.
{"formula": "Sc3FePd12", "space_group": "P4/mmm", "property": "relaxed structure and formation energy", "method": {"name": "r²SCAN", "program": "dft", "known_error": "On magnetic metals in our tests, it missed measured formation enthalpies by 0.08 eV per atom and volumes by 2% on average. Its competing phases and elements may have used any of our builds. Put on one zero, their energies agreed within 0.13 meV per atom in nine of ten, but about one magnetic run in fifty ended in another state."}, "notes": ["A learned potential took the relaxation's first steps, and DFT finished it. No distortion of lower symmetry was looked for, except any that an order of spins or orbitals brings, so the crystal may be unstable against one.", "The hull is built from a list of measured and predicted phases of these elements, in the same method. Most of those were relaxed by a learned potential and then loosely by DFT, which in a few left the potential's cell as it was.", "In our tests the cohesive energies of 22 transition metals missed by 0.4 eV per atom on average, and a compound carries its elements' errors in proportion.", "The states at the Fermi level are averaged over about 0.1 eV.", "A label such as Sc1 counts that element's sites, in the structure's order.", "Our list of phases has no other structure of this formula, so none was compared.", "r²SCAN puts the magnetic metals Cr, Fe and Co too low in energy beside many of their compounds, so one that has been made can seem unstable, most of all where that element is among its competing phases. In our tests, the formation energies of CoSb, Co₂P, Zr₂Co, HfCo₂, FeGe, FeSi and Cr₃Si lay about 0.1 to 0.2 eV per atom above measured ones, but those of Pt's alloys with Cr or Fe (CrPt₃, FePt, FePt₃ and Fe₃Pt) lay about as far below.", "r²SCAN can give a metal moments that are too large, or that the real one lacks, and can choose the wrong order."], "values": {"formation_energy_eV_per_atom": -0.682, "energy_above_hull_meV_per_atom": 8, "cohesive_energy_eV_per_atom": 4.8, "band_gap_eV": 0.0, "states_at_fermi_level_per_eV_per_atom": 0.55, "unenhanced_sommerfeld_coefficient_mJ_per_K2_per_mol_of_atoms": 1.3, "density_g_per_cm3": 9.91, "volume_Å3_per_atom": 15.36, "magnetic_order": "antiferromagnetic", "kind_of_order_is_decided_in_this_method": true, "net_moment_μB_per_formula_unit": 0.0, "dimensions_of_bonding": 3, "is_polar": false, "nearest_neighbours_Å": {"Fe–Pd": 2.72, "Pd–Pd": 2.72, "Sc–Pd": 2.79}, "neighbours": {"Sc1 and Sc2": "12 Pd at 2.79 to 2.82 Å [cuboctahedron]", "Fe": "12 Pd (8 at 2.72 and 4 at 2.79 Å) [cuboctahedron]", "Pd1, Pd3 and Pd4": "4 Sc at 2.79 to 2.81 Å and 8 Pd at 2.79 to 2.82 Å [cuboctahedron]", "Pd2": "8 Pd at 2.72 Å and 4 Fe at 2.79 Å [cuboctahedron]", "Pd5": "2 Fe at 2.72 Å, 8 Pd (2 at 2.72, 4 at 2.79 and 2 at 2.82 Å) and 2 Sc at 2.82 Å [cuboctahedron]"}, "shortest_distances_of_other_pairs_Å": {"Sc–Fe": 3.89, "Sc–Sc": 3.95, "Fe–Fe": 3.95}, "lowest_mixture_of_other_formulas": [{"formula": "ScPd3", "space_group": "Pm-3m", "share_of_atoms": 0.75, "formation_energy_eV_per_atom": -0.867, "structure_is_from": "the Materials Project"}, {"formula": "Fe2Pd7", "space_group": "Fmmm", "share_of_atoms": 0.188, "formation_energy_eV_per_atom": -0.157, "structure_is_by_analogy": true}, {"formula": "FePd2", "space_group": "I4/mmm", "share_of_atoms": 0.062, "formation_energy_eV_per_atom": -0.161, "structure_is_from": "Alexandria"}], "energy_above_that_mixture_meV_per_atom": 8}, "structure": {"cell": {"a": 3.948, "c": 15.774}, "sites": [["Sc", "1a", 0, 0, 0], ["Sc", "2g", 0, 0, 0.2534], ["Fe", "1b", 0, 0, 0.5], ["Pd", "1c", 0.5, 0.5, 0], ["Pd", "1d", 0.5, 0.5, 0.5], ["Pd", "2h", 0.5, 0.5, 0.2539], ["Pd", "4i", 0, 0.5, 0.127], ["Pd", "4i", 0, 0.5, 0.3815]], "relaxed_in": "r²SCAN", "before_relaxation": {"source": "a calculated one from the Alexandria database", "space_group": "P4/mmm", "cell": {"a": 3.984, "c": 15.882}, "sites": [["Sc", "1a", 0, 0, 0], ["Sc", "2g", 0, 0, 0.2533], ["Fe", "1b", 0, 0, 0.5], ["Pd", "1c", 0.5, 0.5, 0], ["Pd", "1d", 0.5, 0.5, 0.5], ["Pd", "2h", 0.5, 0.5, 0.2541], ["Pd", "4i", 0, 0.5, 0.1271], ["Pd", "4i", 0, 0.5, 0.3814]]}}, "notes_on_the_results": {"notes": ["The formation energy is relative to hcp Sc (ferromagnetic in r²SCAN, unlike the real metal; the moments lower that metal by about 40 meV per Sc atom), ferromagnetic bcc Fe and fcc Pd (ferromagnetic in r²SCAN, unlike the real metal; the moments lower that metal by about 10 meV per Pd atom)."]}, "run_times": {"relaxation_and_ground_state": ["The learned potential PET-OMat, first guess at the structure, which DFT may not use (16 atoms): 6 s on 4 vCPUs (AMD EPYC).", "r²SCAN single point, 3 runs (16 atoms): from 17 s (32 k-points, spin-polarised) to 31 s (196 k-points, spin-polarised, light settings) on 4 vCPUs (AMD EPYC), summing to 68 s.", "r²SCAN single point, 12 runs (spin-polarised): from 10 s (16 atoms, 256 k-points, light settings) to 2.6 min (32 atoms, 576 k-points) on 16 vCPUs (AMD EPYC), summing to 8.2 min.", "r²SCAN relaxation (16 atoms, 196 k-points, spin-polarised, 5 steps): 25 s on 16 vCPUs (AMD EPYC).", "r²SCAN single point with band energies (32 atoms, 576 k-points, bands at 77 k-points, spin-polarised): 2.5 min on 16 vCPUs (AMD EPYC).", "Together these used 3.0 vCPU-hours."]}}